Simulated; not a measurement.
{"material": "amorphous Ta₅₆Ti₄₄ oxide", "nominal_atomic_percent": {"O": 69.51, "Ta": 17.07, "Ti": 13.41}, "how_its_cells_were_made": "The learned potential PET-MAD-S 1.6 cooled 6 melts of about 100 atoms (starting temperature 3600 to 4200 K) at 80 to 93 K/ps, with its pressure corrected to DFT's, to 45% of their starting temperature, and then to 300 K in a few ps. VASP, in r²SCAN+rVV10 without spin, then relaxed each glass's atoms and volume at 0 K. Springs kept the hot anions from pairing. So fast a quench leaves more disorder than a real glass has, and the composition may really crystallise or unmix.", "cell": "Number 2 of 6. One cell's values scatter about the glass's.", "atoms_in_the_cell": {"O": 68, "Ta": 16, "Ti": 14}, "structure": {"method": "A learned potential's quench, last relaxed in r²SCAN+rVV10 by our DFT code.", "cubic_cell_side_angstrom": 10.919, "positions_angstrom": {"O": [[7.16, 9.52, 0.03], [5.03, 6.06, 10.89], [10.59, 1.44, 4.47], [10.27, 2.51, 6.87], [4.0, 4.54, 6.21], [6.0, 3.67, 8.15], [4.87, 8.37, 1.18], [4.27, 3.54, 1.44], [9.7, 5.63, 9.96], [8.2, 1.93, 4.55], [0.86, 6.72, 3.56], [10.07, 8.33, 2.15], [4.2, 0.93, 5.69], [1.57, 5.21, 6.28], [4.06, 2.31, 10.17], [7.44, 7.01, 1.17], [5.19, 6.0, 2.67], [9.92, 8.17, 8.53], [1.96, 7.89, 6.78], [5.31, 6.53, 7.01], [2.77, 8.11, 2.52], [1.36, 9.77, 1.39], [5.24, 0.75, 8.47], [2.53, 10.53, 7.62], [3.6, 10.75, 10.6], [1.46, 0.97, 9.76], [7.97, 1.23, 1.95], [5.63, 3.03, 5.5], [3.68, 6.83, 4.85], [9.11, 6.14, 3.41], [0.71, 9.47, 4.48], [4.62, 1.82, 3.13], [7.57, 7.62, 4.39], [9.49, 5.48, 7.28], [5.88, 1.15, 0.5], [2.42, 0.49, 3.83], [7.95, 7.42, 6.96], [10.21, 4.83, 5.06], [9.57, 3.62, 2.66], [5.85, 9.38, 6.49], [9.69, 0.21, 0.0], [6.19, 0.29, 4.27], [10.86, 5.55, 1.29], [8.37, 10.14, 5.56], [6.5, 3.81, 10.86], [1.96, 2.63, 5.18], [0.58, 4.32, 8.65], [2.1, 5.04, 10.79], [2.97, 2.39, 7.81], [6.63, 3.64, 2.76], [7.63, 9.67, 8.19], [7.79, 9.49, 2.75], [5.25, 8.97, 3.81], [2.67, 7.9, 10.57], [7.8, 1.29, 6.99], [5.22, 8.41, 9.22], [2.15, 1.68, 1.45], [1.33, 3.78, 3.06], [10.01, 7.77, 5.77], [7.62, 1.47, 9.67], [7.34, 5.08, 5.71], [3.27, 9.52, 5.16], [7.25, 7.0, 9.32], [3.23, 6.04, 8.45], [10.81, 1.12, 2.18], [4.04, 10.65, 2.11], [10.76, 2.84, 0.06], [10.49, 10.53, 6.82]], "Ta": [[1.33, 1.85, 3.36], [4.09, 1.55, 1.19], [0.27, 4.6, 10.56], [10.88, 5.08, 3.1], [3.15, 9.29, 0.86], [5.98, 2.5, 9.69], [0.83, 8.53, 2.93], [3.15, 0.78, 8.89], [8.78, 6.3, 5.37], [3.05, 6.33, 6.57], [6.2, 7.83, 10.83], [3.56, 2.61, 6.07], [9.41, 1.0, 6.03], [6.33, 2.27, 3.96], [7.81, 0.34, 0.27], [0.01, 4.28, 6.87]], "Ti": [[9.29, 1.95, 2.98], [8.38, 7.7, 2.55], [9.33, 8.97, 6.96], [6.24, 8.02, 7.72], [8.95, 6.68, 8.72], [5.85, 4.72, 6.67], [6.59, 10.87, 7.39], [7.03, 9.47, 4.35], [3.32, 6.24, 10.2], [4.24, 10.73, 4.08], [5.62, 4.64, 1.46], [1.82, 9.55, 6.12], [4.36, 7.44, 3.3], [0.37, 1.1, 0.3]]}}, "density": {"method": "The volume that VASP's r²SCAN+rVV10 gave after the learned potential's quench.", "known_error": "It was 4% from the measured density (root mean square) in 45 oxide glasses and dense films.", "g_per_cm3": 5.94}, "thermal_conductivity": {"method": "Calculated by the harmonic theory of Allen and Feldman, in r²SCAN+rVV10 without spin, by our plane-wave PAW DFT code. That relaxed the cell's atoms again at its volume, to 0.003 eV/Å, and found its force constants by perturbation theory, at 500 eV and Γ. They were interpolated to 4×4×4 wavevectors, with the long-ranged forces of the Born charges. A mode's diffusivity sums its couplings to the others by the heat flux, and we gave that sum's delta function a Gaussian's standard deviation of 1.2 meV, which is four spacings of the lower half of the modes. The modes have Bose–Einstein statistics, and the structure is frozen at every temperature. Anharmonicity, the long free paths of sound waves, any electrons' heat and a film's interfaces are left out.", "known_error": "It usually reads low, and it failed its check on films. For about 55 bulk oxide glasses at room temperature, it gave a median 0.8 of the measured value, and 0.65 to 1.1 for eight in ten. About a quarter of those were measured as diffusivities, which we multiplied by our own heat capacities. For 19 oxide and nitride films the median was 0.8 too, but that range was 0.5 to 1.6, and it predicted the changes between one laboratory's films no better than assuming none. In–Zn and In–Ga–Zn oxides read 0.45 to 0.75, and no oxide of Hf or Zr could be checked. Other temperatures are nearly unchecked, and the cold values can be much lower still, as Si₃N₄'s was at 100 K.", "at_300_k_w_per_m_k": 0.772, "along_x_y_and_z_at_300_k_w_per_m_k": [0.696, 0.794, 0.825], "by_temperature_w_per_m_k": {"100 K": 0.381, "150 K": 0.527, "200 K": 0.634, "250 K": 0.713, "300 K": 0.772, "400 K": 0.849, "500 K": 0.895, "600 K": 0.924}}, "dielectric_response": {"method": "Perturbation theory in r²SCAN+rVV10 by our DFT code, on a shifted 2×2×2 mesh, with the ions' part from the harmonic modes at Γ. One soft mode can dominate that part in a cell.", "known_error": "These weren't themselves checked against measurements. In 356 oxide cells both constants were a median 2% above those of a method in VASP, whose static constant erred by about 25% against measured oxides. That one was 1.6 to 1.8 times too high for five of nine films with much La or Zr, and only 0.4 to 0.6 of the four highest measured constants, those of Nb₂O₅, SrTa₂O₆, LaLuO₃ and a bismuth borate.", "electronic_dielectric_constant": 4.59, "static_dielectric_constant": 21.1, "mean_born_charges_e": {"O": -2.56, "Ta": 6.51, "Ti": 4.97}}, "run_times": ["r²SCAN+rVV10 relaxation, perturbation theory with a field and Allen–Feldman sums in our DFT code (98 atoms): 495 s on 16 vCPUs (AMD EPYC)."]}